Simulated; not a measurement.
{"formula": "Ba2IBrF2", "space_group": "P4mm", "property": "Bader charges", "method": {"name": "r²SCAN+rVV10, with Bader's analysis of the density", "program": "our DFT code", "known_error": "In our tests on over 100 crystals, our DFT code's and VASP's mean charges of an element differed by 0.01 e in the median, and by about 0.3 e at most, in perchlorates, where our DFT code's match a calculation with all the electrons."}, "notes": ["A Bader charge is not an oxidation state: in a salt it's usually smaller, and in an alloy it also counts how the atoms share the space.", "Our own script averages the atoms' charges, and gives any maximum of the density on a bond between two like atoms of a non-metal or metalloid to those atoms.", "The values leave out spin–orbit coupling.", "The remaining notes are on the crystal's structure and ground state.", "The gap of a halide in r²SCAN+rVV10 is typically 25 to 35% too narrow, by our tests.", "With spin–orbit coupling a gap in r²SCAN+rVV10 is usually too narrow, so it needn't be nearer the real one than the gap without."], "values": {"mean_charges_e": {"Ba": 1.63, "I": -0.74, "Br": -0.79, "F": -0.86}, "mean_basin_volumes_Å3": {"Ba": 24.9, "I": 45.6, "Br": 37.7, "F": 14.4}}, "structure": {"cell": {"a": 4.556, "c": 7.802}, "sites": [["Ba", "1a", 0, 0, 0], ["Ba", "1b", 0.5, 0.5, 0.3538], ["I", "1a", 0, 0, 0.5435], ["Br", "1b", 0.5, 0.5, 0.8537], ["F", "2c", 0.5, 0, 0.1819]], "relaxed_in": "r²SCAN+rVV10", "starting_structure": "a calculated one from the Materials Project"}, "ground_state": {"method": "r²SCAN+rVV10", "program": "our DFT code", "energy_above_hull_meV_per_atom": 9, "magnetic_order": "none"}, "run_times": {"this_property": ["Our DFT code, r²SCAN+rVV10 single point with Bader charges (6 atoms, 256 k-points): 6 s on 4 vCPUs (AMD EPYC)."]}}